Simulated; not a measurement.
{"formula": "Sc6CP2Se3", "space_group": "C2/m", "property": "electric field gradients and quadrupole couplings", "method": {"name": "r²SCAN", "program": "dft", "known_error": "In our tests on 74 crystals, 83 quadrupole couplings of various elements lay typically 10% from the measured ones, and within 25% four times in five, though small ones can be far off."}, "notes": ["The gradients are for atoms at rest. Vzz is the tensor's principal value of largest size. A coupling is the size of eQVzz/h, for the isotope's tabulated quadrupole moment Q (Stone, IAEA, INDC(NDS)-0833, 2021). A site's number counts its element's sites in the structure's order."], "caution": "Some of these results are doubtful; see the notes after them.", "structure": {"cell": {"a": 16.459, "b": 3.688, "c": 7.584, "beta": 104.47}, "sites": [["Sc", "4i", 0.1446, 0, 0.0816], ["Sc", "4i", 0.1686, 0, 0.5711], ["Sc", "4i", 0.498, 0, 0.7913], ["C", "2a", 0, 0, 0], ["P", "4i", 0.3343, 0, 0.6694], ["Se", "2c", 0, 0, 0.5], ["Se", "4i", 0.3308, 0, 0.1641]], "relaxed_in": "r²SCAN", "starting_structure": "a calculated one from the Alexandria database"}, "values": {"sites": {"Sc1": {"Vzz_1e21_V_per_m2": 0.67, "asymmetry": 0.74, "Vzz_axis": "at 77° to its shortest bond (to C)", "isotope": "45Sc", "quadrupole_coupling_size_MHz": 3.57, "highest_NQR_line_MHz": 0.721}, "Sc2": {"Vzz_1e21_V_per_m2": 0.36, "asymmetry": 0.11, "Vzz_axis": "along a (towards a neighbouring Se)", "isotope": "45Sc", "quadrupole_coupling_size_MHz": 1.91, "highest_NQR_line_MHz": 0.408}, "Sc3": {"Vzz_1e21_V_per_m2": 0.47, "asymmetry": 0.52, "Vzz_axis": "at 51° to its shortest bond (to C)", "isotope": "45Sc", "quadrupole_coupling_size_MHz": 2.5, "highest_NQR_line_MHz": 0.522}, "C": {"Vzz_1e21_V_per_m2": -0.65, "asymmetry": 0.15}, "P": {"Vzz_1e21_V_per_m2": -0.31, "asymmetry": 0.94}, "Se1": {"Vzz_1e21_V_per_m2": 3.76, "asymmetry": 0.08}, "Se2": {"Vzz_1e21_V_per_m2": 3.15, "asymmetry": 0.16}}}, "ground_state": {"method": "r²SCAN", "program": "dft", "energy_above_hull_meV_per_atom": 19, "magnetic_order": "none"}, "notes_on_the_results": {"notes": ["At C, P, Se1 and Se2, a coarser mesh of k-points may change the gradient by up to a quarter, or by 0.04 × 10²¹ V/m² where it is small.", "Where the asymmetry is near 1, Vzz's sign and axis say little."]}, "run_times": {"this_property": ["r²SCAN single point with electric field gradients, 2 runs (12 atoms): 13 s (450 k-points) and 23 s (972 k-points) on 16 vCPUs (AMD EPYC)."]}}